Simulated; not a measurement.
{"formula": "RbK3ZnSb2", "space_group": "P6_3/mmc", "property": "Mössbauer parameters", "of": {"nucleus": "121Sb"}, "method": {"name": "r²SCAN+rVV10", "program": "dft", "known_error": "In our tests its isomer shifts missed 16 measured ones by 0.5 mm/s on average, and its quadrupole couplings missed 83 measured ones of various elements, three of them Sb's, by 10% in the median."}, "notes": ["The parameters are for atoms at rest. Velocities are for the γ ray of 37.13 keV. The coupling is eQVzz, for the ground level's tabulated quadrupole moment Q of −543 mb (Stone, IAEA, INDC(NDS)-0833, 2021).", "The isomer shift is against InSb, from the density at the nucleus by a straight line that is fitted to the measured shifts of 16 sites. In our tests that line put InSb itself at +0.47 mm/s, and not at zero. How well it ranks similar crystals hasn't been tested.", "Spin–orbit coupling is left out, which can move the gradients at and beside Sb. In our tests it moved some heavy elements' by next to nothing, and Bi's in Bi₂Se₃ by over half.", "The remaining notes are on the crystal's structure and ground state.", "The gap in r²SCAN+rVV10 is typically 20 to 30% too narrow, by our tests.", "With spin–orbit coupling a gap in r²SCAN+rVV10 is usually too narrow, so it needn't be nearer the real one than the gap without."], "structure": {"cell": {"a": 6.052, "c": 17.306}, "sites": [["Rb", "2b", 0, 0, 0.25], ["K", "2a", 0, 0, 0], ["K", "4f", "1/3", "2/3", 0.5976], ["Zn", "2c", "1/3", "2/3", 0.25], ["Sb", "4f", "1/3", "2/3", 0.1075]], "relaxed_in": "r²SCAN+rVV10", "starting_structure": "a calculated one, made by putting other elements into a structure from the Materials Project or the Crystallography Open Database and relaxing it with the learned potential PET-OMat"}, "values": {"sites": {"Sb": {"isomer_shift_mm_per_s": 0.79, "quadrupole_coupling_mm_per_s": -4.3, "Vzz_1e21_V_per_m2": 9.81, "asymmetry": 0.0, "Vzz_axis": "along c (towards a neighbouring Zn)"}}}, "ground_state": {"method": "r²SCAN+rVV10", "program": "dft", "energy_above_hull_meV_per_atom": 1, "magnetic_order": "none"}, "notes_on_the_results": {"notes": ["By Löwdin's projections, Sb's valence shell holds 1.78 s and 4.69 p electrons, of which the p orbital along the axis of Vzz holds 1.42 electrons, and the two across it 1.63 each on average. These counts move charge from anions to cations, so they compare only between sites with like neighbours, and to about 0.03 electron. In our tests such counts followed large changes of a gradient, but not always those of about 10%. In a few test crystals an s electron was worth about −19 mm/s of shift, and a p electron +1.", "The remaining notes are on the crystal's structure and ground state.", "The crystal's relaxation began in space group C222_1 with 14 atoms in the primitive cell, and ended within 0.03 Å of the higher symmetry of space group P6_3/mmc."]}, "run_times": {"this_property": ["r²SCAN+rVV10 single point with electric field gradients (14 atoms, 72 k-points): 74 s on 4 vCPUs (Intel Xeon).", "r²SCAN+rVV10 single point (14 atoms, 72 k-points): 1.8 min on 4 vCPUs (Intel Xeon).", "Together these used 12 vCPU-minutes."]}}